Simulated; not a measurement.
{"formula": "(S8)3(AsI3)", "space_group": "R3m", "property": "electric field gradients and quadrupole couplings", "method": {"name": "r²SCAN+rVV10", "program": "dft", "known_error": "In our tests on 74 crystals, 83 quadrupole couplings of various elements lay typically 10% from the measured ones, and within 25% four times in five, though small ones can be far off."}, "notes": ["The gradients are for atoms at rest. Vzz is the tensor's principal value of largest size. A coupling is the size of eQVzz/h, for the isotope's tabulated quadrupole moment Q (Stone, IAEA, INDC(NDS)-0833, 2021). A site's number counts its element's sites in the structure's order.", "Spin–orbit coupling is left out, which can move the gradients at and beside I. In our tests it moved some heavy elements' by next to nothing, and Bi's in Bi₂Se₃ by over half.", "The remaining notes are on the crystal's structure and ground state.", "In a crystal of molecules, the gap in r²SCAN+rVV10 was typically 35 to 45% narrower than by G₀W₀ in our tests."], "structure": {"cell": {"a": 24.711, "c": 4.311}, "sites": [["As", "3a", 0, 0, 0.0132], ["S", "9b", 0.0919, 0.9081, 0.0921], ["S", "9b", 0.2018, 0.7982, 0.1401], ["S", "18c", 0.039, 0.2135, 0.3276], ["S", "18c", 0.0391, 0.4236, 0.7894], ["S", "18c", 0.1178, 0.3693, 0.3674], ["I", "9b", 0.2797, 0.7203, 0.3998]], "relaxed_in": "r²SCAN+rVV10", "starting_structure": "a measured one from the Crystallography Open Database"}, "values": {"sites": {"As": {"Vzz_1e21_V_per_m2": -12.0, "asymmetry": 0.0, "isotope": "75As", "quadrupole_coupling_size_MHz": 89.9, "highest_NQR_line_MHz": 45.0}, "S1": {"Vzz_1e21_V_per_m2": -25.7, "asymmetry": 0.56, "isotope": "33S", "quadrupole_coupling_size_MHz": 43.1, "highest_NQR_line_MHz": 22.6}, "S2": {"Vzz_1e21_V_per_m2": -25.2, "asymmetry": 0.56, "isotope": "33S", "quadrupole_coupling_size_MHz": 42.3, "highest_NQR_line_MHz": 22.2}, "S3": {"Vzz_1e21_V_per_m2": -25.9, "asymmetry": 0.55, "isotope": "33S", "quadrupole_coupling_size_MHz": 43.4, "highest_NQR_line_MHz": 22.8}, "S4": {"Vzz_1e21_V_per_m2": -26.0, "asymmetry": 0.55, "isotope": "33S", "quadrupole_coupling_size_MHz": 43.6, "highest_NQR_line_MHz": 22.9}, "S5": {"Vzz_1e21_V_per_m2": -25.9, "asymmetry": 0.55, "isotope": "33S", "quadrupole_coupling_size_MHz": 43.5, "highest_NQR_line_MHz": 22.8}, "I": {"Vzz_1e21_V_per_m2": 86.7, "asymmetry": 0.01, "Vzz_axis": "towards a neighbouring As", "isotope": "127I", "quadrupole_coupling_size_MHz": 1442, "highest_NQR_line_MHz": 433}}}, "ground_state": {"method": "r²SCAN+rVV10", "program": "dft", "energy_above_hull_meV_per_atom": 0, "magnetic_order": "none"}, "notes_on_the_results": {"notes": ["Among the atoms of I, Vzz lies along 3 different directions.", "By Löwdin's projections, I's p orbital along the axis of Vzz holds 1.27 electrons, and the two across it 1.91 each on average. These counts move charge from anions to cations, so they compare only between sites with like neighbours, and to about 0.03 electron. In our tests such counts followed large changes of a gradient, but not always those of about 10%."]}, "run_times": {"this_property": ["r²SCAN+rVV10 single point with electric field gradients (28 atoms, 64 k-points): 23 s on 16 vCPUs (AMD EPYC).", "r²SCAN+rVV10 single point (28 atoms, 64 k-points): 27 s on 16 vCPUs (AMD EPYC).", "Together these used 13 vCPU-minutes."]}}